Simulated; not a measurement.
{"material": "NbRh", "space_group": "Pmma (51)", "method": "Plane-wave PAW DFT in our DFT code, on a perfect, fully ordered crystal, which may really be disordered, or stable only at another pressure or temperature. The main method, r²SCAN, relaxed it at 0 K within its space group, and searched its primitive cell for a lower electronic or magnetic state. Its Fermi surface is in r²SCAN, PBEsol, LAK (the meta-GGA of Lebeda, Aschebrock and Kümmel), HSE06 and r²SCAN with spin–orbit coupling, all from that structure and any moments, with no further search. Spin–orbit coupling is left out unless it's named. The interpolated bands were cut into sheets at a row of energies, for a thermal mean at 295 K, and Chambers's formula was summed over the electrons' semiclassical orbits on them, without magnetic breakdown. Except in any section on phonons, the scattering isn't calculated. Every state is assumed to have either the same mean free path λ or the same relaxation time, whose size then cancels from the weak-field Hall coefficient. In r²SCAN, PBEsol, LAK, HSE06 and r²SCAN with spin–orbit coupling the sheets are the program's coarser ones, since the run with the usual ones failed. The Hall tensors for assumed scattering in r²SCAN, PBEsol, LAK, HSE06 and r²SCAN with spin–orbit coupling, at 295 K, and any bands' parts of them, come instead from further runs, in which our own code summed the weak-field limit of Chambers's formula over the sheets' triangles, with no orbits. Those sheets were cut at the usual accuracy, though in r²SCAN, PBEsol, LAK, HSE06 and r²SCAN with spin–orbit coupling without the program's optional refinement.", "definitions": "The Hall tensor R is that of E = (R B) × J, and is negative for electrons. Its mean is a third of its trace. The Hall density is 1/|eR|, from that mean, and counts the carriers only for a single round pocket. ρλ is the resistivity times an equal path, and its mean is that of the mean conductivity. The Hall mobility is the size of the mean R over the mean resistivity, so in an anisotropic metal it mixes directions. It's left out where the anisotropy is extreme, or puts it above the mobility for every choice of axes. The ballistic conductance is per area of the named plane. x lies along a, y in the plane of a and b, and z at right angles to both.", "tests": "Our tests, as shares of a Hall tensor's largest component (or of 0.5e-10 m³/C, if that is more), for assumed scattering: in the main method, finer meshes and sheets moved about 4,000 metals' tensors at 0 K by a median 0.3%, about one in 100 by over 10%, and the worst by 56%. Our own sum over the triangles stands in for the orbits where the usual sheets failed, where ρλ differs over tenfold between directions, or where the tensors at 0 and 295 K lie very far apart. In PBEsol, VASP with BoltzTraP2 repeated 131 cells of up to 8 atoms within a median 2.5% for equal paths and 5% for equal times, though a tenth were over about 20% off, and the worst 73%. The finer settings moved the mean transverse magnetoresistance at 100 T nm by a median 0.3% of itself and up to 20%, where it's over 0.001%. HSE06's k-mesh is twice as coarse as the others', and neither it nor the phonons' meshes were tested.", "lab_check": "Our Hall coefficients missed their lab check, which was fixed beforehand for equal paths. In 15 nonmagnetic compounds at room temperature, two of them silicides and none an aluminide, the main method's differed from the measured ones by a median 59%, with one sign wrong, and 5 of 14 elements' signs were wrong too. For equal times the compounds' differed by 57%, with no sign wrong. With the phonons' own scattering they differed by 39%, with no sign wrong, in the 14 that gave a value. Most of the measurements are of films or were read off figures, and three doubtful ones were left out. Other studies of three of our worst misses, which we looked for only afterwards, differ from those used by up to tenfold and lie nearer to ours, so these figures may overstate our errors up to twofold.", "series": ["The Nb–Rh system: Hall coefficients"], "doubts": ["Some of these results are doubtful; see the notes after them."], "with_the_phonons'_scattering": "Its phonons weren't calculated, so its stability is unchecked too.", "Hall_coefficient_at_295_K_for_assumed_scattering_1e-10_m3_C": {"r²SCAN": {"equal_mean_free_paths": {"field along a": 0.075, "field along b": 2.03, "field along c": 1.05, "mean": 1.05}, "equal_relaxation_times": {"field along a": 0.944, "field along b": 1.98, "field along c": 1.44, "mean": 1.46}}, "PBEsol": {"equal_mean_free_paths": {"field along a": 0.095, "field along b": 1.96, "field along c": 0.915, "mean": 0.99}, "equal_relaxation_times": {"field along a": 0.942, "field along b": 1.99, "field along c": 1.33, "mean": 1.42}}, "LAK": {"equal_mean_free_paths": {"field along a": 0.049, "field along b": 1.98, "field along c": 1.18, "mean": 1.07}, "equal_relaxation_times": {"field along a": 0.934, "field along b": 2.0, "field along c": 1.54, "mean": 1.49}}, "HSE06": {"equal_mean_free_paths": {"field along a": 0.042, "field along b": 2.17, "field along c": 1.31, "mean": 1.17}, "equal_relaxation_times": {"field along a": 0.878, "field along b": 1.97, "field along c": 1.58, "mean": 1.48}}, "r²SCAN with spin–orbit coupling": {"equal_mean_free_paths": {"field along a": 0.093, "field along b": 2.05, "field along c": 1.06, "mean": 1.07}, "equal_relaxation_times": {"field along a": 0.946, "field along b": 1.97, "field along c": 1.58, "mean": 1.5}}}, "its_mean_for_equal_paths": {"sign": "All 5 methods with a value have it positive, though they share that assumption.", "range_across_methods_1e-10_m3_C": 0.18, "as_percent_of_their_mean_size": 17.0}, "from_that_mean": {"r²SCAN": {"sign": "as of holes", "Hall_density_1e22_per_cm3": 5.95, "Hall_density_per_atom": 0.931, "Hall_mobility_for_each_nm_of_path_cm2_V_s": 1.29}, "PBEsol": {"sign": "as of holes", "Hall_density_1e22_per_cm3": 6.3, "Hall_density_per_atom": 0.986, "Hall_mobility_for_each_nm_of_path_cm2_V_s": 1.24}, "LAK": {"sign": "as of holes", "Hall_density_1e22_per_cm3": 5.83, "Hall_density_per_atom": 0.913, "Hall_mobility_for_each_nm_of_path_cm2_V_s": 1.3}, "HSE06": {"sign": "as of holes", "Hall_density_1e22_per_cm3": 5.33, "Hall_density_per_atom": 0.834, "Hall_mobility_for_each_nm_of_path_cm2_V_s": 1.39}, "r²SCAN with spin–orbit coupling": {"sign": "as of holes", "Hall_density_1e22_per_cm3": 5.85, "Hall_density_per_atom": 0.915, "Hall_mobility_for_each_nm_of_path_cm2_V_s": 1.3}}, "by_band_in_r²SCAN_for_equal_paths": {"about": "The bands near the Fermi level, upwards in energy, but for those with next to no part. Two that a screw axis sticks together on a face of the zone count as one.", "bands": [{"percent_of_the_conductivity": 4.5, "part_of_the_mean_Hall_coefficient_1e-10_m3_C": 0.344}, {"percent_of_the_conductivity": 9.1, "part_of_the_mean_Hall_coefficient_1e-10_m3_C": 0.37}, {"percent_of_the_conductivity": 14.9, "part_of_the_mean_Hall_coefficient_1e-10_m3_C": 0.325}, {"percent_of_the_conductivity": 24.3, "part_of_the_mean_Hall_coefficient_1e-10_m3_C": 0.634}, {"percent_of_the_conductivity": 25.7, "part_of_the_mean_Hall_coefficient_1e-10_m3_C": -0.278}, {"percent_of_the_conductivity": 12.8, "part_of_the_mean_Hall_coefficient_1e-10_m3_C": -0.169}, {"percent_of_the_conductivity": 8.6, "part_of_the_mean_Hall_coefficient_1e-10_m3_C": -0.177}]}, "magnetoresistance": {"about": "The rise of the resistivity in a field, in % and to no finer than 0.001, for equal paths. It depends only on the field times the path. A mean is over fields and currents along x, y and z. These values have no lab check.", "transverse_mean": {"r²SCAN": {"100 T nm": 2.2, "1000 T nm": 46.0}, "PBEsol": {"100 T nm": 2.2, "1000 T nm": 47.0}, "LAK": {"100 T nm": 2.2, "1000 T nm": 45.0}, "HSE06": {"100 T nm": 2.1, "1000 T nm": 45.0}, "r²SCAN with spin–orbit coupling": {"100 T nm": 2.6, "1000 T nm": 55.0}}, "longitudinal_mean": {"r²SCAN": {"100 T nm": 0.61, "1000 T nm": 9.7}, "PBEsol": {"100 T nm": 0.65, "1000 T nm": 10.0}, "LAK": {"100 T nm": 0.57, "1000 T nm": 9.3}, "HSE06": {"100 T nm": 0.5, "1000 T nm": 8.6}, "r²SCAN with spin–orbit coupling": {"100 T nm": 0.54, "1000 T nm": 8.7}}, "in_r²SCAN_at_100_T_nm": {"field along x": {"current along x": 0.95, "current along y": 1.3, "current along z": 1.2}, "field along y": {"current along x": 5.0, "current along y": 0.44, "current along z": 1.2}, "field along z": {"current along x": 3.2, "current along y": 1.3, "current along z": 0.43}}}, "Fermi_surface": {"r²SCAN": {"rho_lambda_1e-16_ohm_m2": {"along a": 11.6, "along b": 6.62, "along c": 7.55, "mean": 8.12}, "mean_speed_1e5_m_s": 4.95, "ballistic_conductance_1e15_S_m2": {"(001)": 0.902, "(100)": 0.701, "(010)": 0.972, "(110)": 0.979, "(101)": 0.893, "(011)": 1.03, "(111)": 1.03}}, "PBEsol": {"rho_lambda_1e-16_ohm_m2": {"along a": 11.3, "along b": 6.55, "along c": 7.46, "mean": 8.0}, "mean_speed_1e5_m_s": 4.73, "ballistic_conductance_1e15_S_m2": {"(001)": 0.912, "(100)": 0.719, "(010)": 0.985, "(110)": 0.991, "(101)": 0.905, "(011)": 1.05, "(111)": 1.04}}, "LAK": {"rho_lambda_1e-16_ohm_m2": {"along a": 12.1, "along b": 6.67, "along c": 7.64, "mean": 8.25}, "mean_speed_1e5_m_s": 4.99, "ballistic_conductance_1e15_S_m2": {"(001)": 0.892, "(100)": 0.678, "(010)": 0.962, "(110)": 0.969, "(101)": 0.881, "(011)": 1.02, "(111)": 1.02}}, "HSE06": {"rho_lambda_1e-16_ohm_m2": {"along a": 12.6, "along b": 6.73, "along c": 7.84, "mean": 8.43}, "mean_speed_1e5_m_s": 5.72, "ballistic_conductance_1e15_S_m2": {"(001)": 0.871, "(100)": 0.651, "(010)": 0.949, "(110)": 0.955, "(101)": 0.858, "(011)": 1.0, "(111)": 0.999}}, "r²SCAN with spin–orbit coupling": {"rho_lambda_1e-16_ohm_m2": {"along a": 12.1, "along b": 6.66, "along c": 7.58, "mean": 8.22}, "mean_speed_1e5_m_s": 4.89, "ballistic_conductance_1e15_S_m2": {"(001)": 0.896, "(100)": 0.678, "(010)": 0.964, "(110)": 0.97, "(101)": 0.885, "(011)": 1.02, "(111)": 1.02}}}, "at_0_K": {"Hall_coefficient_1e-10_m3_C": {"r²SCAN": {"equal_mean_free_paths": {"field along a": -0.148, "field along b": 2.2, "field along c": 1.03, "mean": 1.03}, "equal_relaxation_times": {"field along a": 0.892, "field along b": 2.01, "field along c": 1.42, "mean": 1.44}}}, "largest_change_of_a_component_with_finer_meshes_and_sheets_in_r²SCAN": {"equal_mean_free_paths": {"1e-10_m3_C": 0.003, "percent_of_the_largest_component": 0.1}, "equal_relaxation_times": {"1e-10_m3_C": 0.015, "percent_of_the_largest_component": 0.8}}}, "copper_calculated_likewise": {"Hall_coefficient_at_295_K_1e-10_m3_C": {"with_the_phonons'_scattering": {"r²SCAN": -0.399, "PBEsol": -0.389, "RPBE": -0.477}, "equal_mean_free_paths": {"r²SCAN": -0.357, "PBEsol": -0.358, "LAK": -0.35, "HSE06": -0.375}, "equal_relaxation_times": {"r²SCAN": -0.452, "PBEsol": -0.453, "LAK": -0.444, "HSE06": -0.472}}, "transverse_magnetoresistance_at_100_T_nm_percent": {"r²SCAN": 0.027, "PBEsol": 0.027, "LAK": 0.027, "HSE06": 0.028}}, "structure_in_r²SCAN": {"conventional_cell": {"lengths_A": [13.6829, 2.8442, 4.8262], "angles_deg": [90.0, 90.0, 90.0]}, "primitive_vectors_A": [[13.6829, 0.0, 0.0], [0.0, 2.8442, 0.0], [0.0, 0.0, 4.8262]], "fractional_sites": [["Nb", 0.25, 0.0, 0.0478], ["Nb", 0.75, 0.0, 0.9522], ["Nb", 0.0846, 0.0, 0.6709], ["Nb", 0.4154, 0.0, 0.6709], ["Nb", 0.9154, 0.0, 0.3291], ["Nb", 0.5846, 0.0, 0.3291], ["Rh", 0.25, 0.5, 0.5354], ["Rh", 0.75, 0.5, 0.4646], ["Rh", 0.0827, 0.5, 0.1728], ["Rh", 0.4173, 0.5, 0.1728], ["Rh", 0.9173, 0.5, 0.8272], ["Rh", 0.5827, 0.5, 0.8272]]}, "notes_on_the_results": {"doubts": ["In HSE06 the program warned of a possible lower state, with a gap or unpaired spins, though true metals can get that warning too. None was searched for."]}, "run_times": ["r²SCAN relaxation of the crystal, with a search for lower electronic states, in our DFT code (12 atoms): 354 s on 32 vCPUs (AMD EPYC 9755).", "r²SCAN Fermi sheets at 295 K, with their orbits in a magnetic field, in our DFT code, in which at least one calculation stopped for want of memory: 108 s on 16 vCPUs (Intel Xeon).", "r²SCAN Fermi sheets at 295 K, with their orbits in a magnetic field, in our DFT code (12 atoms): 132 s on 16 vCPUs (Intel Xeon).", "r²SCAN Fermi sheets at 0 K, with their orbits in a magnetic field, in our DFT code, 2 runs (12 atoms): 45 to 187 s each on 16 vCPUs (AMD EPYC).", "PBEsol Fermi sheets at 295 K, with their orbits in a magnetic field, in our DFT code, in which at least one calculation stopped for want of memory: 95 s on 16 vCPUs (AMD EPYC).", "PBEsol Fermi sheets at 295 K, with their orbits in a magnetic field, in our DFT code (12 atoms): 34 s on 16 vCPUs (AMD EPYC 9R45).", "LAK Fermi sheets at 295 K, with their orbits in a magnetic field, in our DFT code, in which at least one calculation stopped for want of memory: 155 s on 16 vCPUs (AMD EPYC 9755).", "LAK Fermi sheets at 295 K, with their orbits in a magnetic field, in our DFT code (12 atoms): 58 s on 16 vCPUs (AMD EPYC).", "HSE06 Fermi sheets at 295 K, with their orbits in a magnetic field, in our DFT code, in which at least one calculation stopped for want of memory: 209 s on 16 vCPUs (AMD EPYC).", "HSE06 Fermi sheets at 295 K, with their orbits in a magnetic field, in our DFT code (12 atoms): 125 s on 16 vCPUs (Intel Xeon).", "r²SCAN with spin–orbit coupling Fermi sheets at 295 K, with their orbits in a magnetic field, in our DFT code, in which at least one calculation stopped for want of memory: 347 s on 16 vCPUs (AMD EPYC).", "r²SCAN with spin–orbit coupling Fermi sheets at 295 K, with their orbits in a magnetic field, in our DFT code (12 atoms): 235 s on 16 vCPUs (Intel Xeon).", "r²SCAN Fermi sheets at 295 K, for the sum over their triangles, in our DFT code (12 atoms): 59 s on 16 vCPUs (Intel Xeon).", "PBEsol Fermi sheets at 295 K, for the sum over their triangles, in our DFT code (12 atoms): 43 s on 16 vCPUs (AMD EPYC).", "LAK Fermi sheets at 295 K, for the sum over their triangles, in our DFT code (12 atoms): 55 s on 16 vCPUs (AMD EPYC).", "HSE06 Fermi sheets at 295 K, for the sum over their triangles, in our DFT code (12 atoms): 118 s on 16 vCPUs (AMD EPYC).", "r²SCAN with spin–orbit coupling Fermi sheets at 295 K, for the sum over their triangles, in our DFT code (12 atoms): 152 s on 16 vCPUs (AMD EPYC)."]}